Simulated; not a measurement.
{"formula": "Ba12SrAu7", "space_group": "R-3", "property": "orbital make-up of the electronic states", "method": {"name": "r²SCAN, with Löwdin's projections of the states", "program": "our DFT code", "known_error": "In our tests on 61 crystals, our DFT code and VASP agreed within 0.05 eV on a centre and 1 point on a share nine times in ten, but another choice of orbitals often changes a share by 10 to 60% of itself, and typically moves a centre by 0.1 eV, or by 0.3 for an early metal's d and 0.7 for a metal's p."}, "notes": ["Our DFT code projects the states on free atoms' orbitals, made orthogonal by Löwdin's method, and our own script averages over energy, so counts and shares are approximate.", "A shell's centre is the mean energy of the middle 80% of its filled states, over all its element's atoms, and its marks are the means around their 10% and 90% points. Its count includes its share of the bonds, so a formally empty shell has one too.", "Energies are from the Fermi level, and states are counted down to −12 eV, or −17 for Ba 5p. A shell may have gaps between its marks, so its centre is a mean and needn't be a level. Weight in a distant band can pull a mark far out, and the centre too.", "Densities of states are of both spins, and are converged to about 5%, except beside narrow peaks and in dips. Those at the Fermi level are averaged over about 0.1 eV, so beside a steep edge they take in its tail.", "The rest of the states lies in shells that aren't named, such as most elements' outer s, or in no orbital, as between the atoms. Most metals' empty p shells aren't projected on, so their neighbours' counts and shares take in part of that weight.", "The empty d shells of Ba and Sr are projected on for the shares, and not for the counts.", "The d shells of Ba and Sr are wide enough to take in part of the neighbours' states, so their weight at the Fermi level can be too high.", "These states are calculated without spin–orbit coupling, which would split Au 5d and Ba 5p."], "structure": {"cell": {"a": 16.928, "c": 11.513}, "sites": [["Ba", "18f", 0.0256, 0.4398, 0.662], ["Ba", "18f", 0.0481, 0.8785, 0.3254], ["Sr", "3a", 0, 0, 0], ["Au", "3b", 0, 0, 0.5], ["Au", "18f", 0.0485, 0.8687, 0.8391]], "relaxed_in": "r²SCAN", "starting_structure": "a calculated one from the Alexandria database"}, "values": {"filled_shells": {"Ba 5p": {"electrons_per_atom": 6.0, "centre_eV": -14.62, "lower_mark_eV": -14.8, "upper_mark_eV": -14.5}, "Au 5d": {"electrons_per_atom": 9.8, "centre_eV": -4.86, "lower_mark_eV": -5.0, "upper_mark_eV": -4.7}}, "states_at_the_fermi_level_per_eV_per_atom": 0.75, "mean_states_per_eV_per_atom_in_ranges_from_the_fermi_level": {"−1.5 to 0 eV": 0.63, "−0.3 to 0 eV": 0.7, "0 to 0.3 eV": 0.84, "0 to 1.5 eV": 1.44}, "shares_at_the_fermi_level_percent": {"Ba 5d": 65, "Sr 4d": 2, "Au 5d": 1, "the rest": 31}, "states_at_the_fermi_level_per_eV_per_atom_of_its_element": {"Ba 5d": 0.82, "Sr 4d": 0.38, "Au 5d": 0.023}}, "ground_state": {"method": "r²SCAN", "program": "our DFT code", "energy_above_hull_meV_per_atom": 15, "magnetic_order": "none"}, "notes_on_the_results": {"notes": ["Within 1.5 eV of the Fermi level the density of states, per eV and atom and averaged over about 0.1 eV, is highest (1.98) at +0.85 eV. Within 1.5 eV of the Fermi level it is lowest (0.30) at the lower end of that range."]}, "run_times": {"this_property": ["Our DFT code, r²SCAN single point with density of states, 2 runs (20 atoms, 4×4×4 k-mesh, 8×8×8 k-mesh for the density of states): 4.5 to 6.1 min each on 16 vCPUs.", "Of these, the runs added for the analysis of the shells (methods run: r²SCAN) used 73 vCPU-minutes.", "Of these, the runs added for the analysis of the Fermi level (methods run: r²SCAN) used 98 vCPU-minutes.", "A calculation may also rest on runs that weren't added for it."]}}